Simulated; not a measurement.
{"formula": "KCaYBr6", "space_group": "P-31c", "property": "electric field gradients and quadrupole couplings", "method": {"name": "r²SCAN+rVV10", "program": "dft", "known_error": "In our tests on 74 crystals, 83 quadrupole couplings of various elements lay typically 10% from the measured ones, and within 25% four times in five, though small ones can be far off."}, "notes": ["The gradients are for atoms at rest. Vzz is the tensor's principal value of largest size. A coupling is the size of eQVzz/h, for the isotope's tabulated quadrupole moment Q (Stone, IAEA, INDC(NDS)-0833, 2021).", "The remaining notes are on the crystal's structure and ground state.", "The gap of a halide in r²SCAN+rVV10 is typically 25 to 35% too narrow, by our tests."], "structure": {"cell": {"a": 7.343, "c": 13.615}, "sites": [["K", "2b", 0, 0, 0], ["Ca", "2c", "1/3", "2/3", 0.25], ["Y", "2d", "2/3", "1/3", 0.25], ["Br", "12i", 0.0088, 0.3718, 0.6312]], "relaxed_in": "r²SCAN+rVV10", "starting_structure": "a calculated one from the Alexandria database"}, "values": {"sites": {"K": {"Vzz_1e21_V_per_m2": 0.053, "asymmetry": 0.0, "isotope": "39K", "quadrupole_coupling_size_MHz": 0.077, "highest_NQR_line_MHz": 0.039}, "Ca": {"Vzz_1e21_V_per_m2": 0.2, "asymmetry": 0.0, "isotope": "43Ca", "quadrupole_coupling_size_MHz": 0.199, "highest_NQR_line_MHz": 0.043}, "Y": {"Vzz_1e21_V_per_m2": -0.165, "asymmetry": 0.0}, "Br": {"Vzz_1e21_V_per_m2": -8.01, "asymmetry": 0.73, "Vzz_axis": "at 86° to its shortest bond (to Y)", "isotope": "79Br", "quadrupole_coupling_size_MHz": 59.8, "highest_NQR_line_MHz": 32.4}}}, "ground_state": {"method": "r²SCAN+rVV10", "program": "dft", "energy_above_hull_meV_per_atom": 10, "magnetic_order": "none"}, "notes_on_the_results": {"notes": ["By Löwdin's projections, Br's p orbital along the axis of Vzz holds 1.89 electrons, and the two across it 1.81 each on average. These counts move charge from anions to cations, so they compare only between sites with like neighbours, and to about 0.03 electron. In our tests an imbalance of under 0.2 electron followed the gradient poorly."]}, "run_times": {"this_property": ["r²SCAN+rVV10 single point with electric field gradients (18 atoms, 75 k-points): 27 s on 16 vCPUs (Intel Xeon).", "r²SCAN+rVV10 single point (18 atoms, 75 k-points): 11 s on 16 vCPUs (AMD EPYC).", "Together these used 10 vCPU-minutes."]}}